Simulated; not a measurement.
{"formula": "SrCe2O4", "space_group": "Pnma", "property": "magnetic ground state among collinear orders", "method": {"name": "r²SCAN+U (U = 1 eV on Ce)", "program": "dft", "known_error": "On oxides and halides of Ce and uranium we have tested it on only two measured magnets, which are too few to give its error."}, "notes": ["The moments are spins alone, and a site's is that within a sphere whose radius is about 0.4 of its atom's shortest bond.", "A label such as Ce1 counts that element's sites, in the structure's order.", "The electrons with a U may settle in several states, and this is the lowest that a search found in this cell. The moment on Ce is the spin alone, without the orbital moment, which opposes the spin and is usually larger.", "In our tests on UO₂, CeO₂ and CeF₃, the gap in r²SCAN+U was about 1 to 3 eV too narrow (against the measured gaps in Chen and Kaltsoyannis, J. Phys. Chem. C 126, 11426, 2022; Lukens et al., Chemical Science, 2023; and Itoh et al., Journal of Luminescence, 2009)."], "caution": "Some of these results are doubtful; see the notes after them.", "values": {"magnetic_order": "ferromagnetic", "kind_of_order_is_decided_in_this_method": false, "net_moment_μB_per_formula_unit": 2.0, "magnetisation_T": 0.2, "site_moments_μB": {"Ce1": 0.93, "Ce2": 0.91}, "list_of_orders": [{"order": "spins opposed in all of the Ce1–Ce1 pairs at 3.60 Å, none of the Ce2–Ce2 pairs at 6.12 Å and all of the Ce1–Ce1 pairs at 6.18 Å", "energy_meV_per_magnetic_atom": -0.4}, {"order": "spins opposed in all of the Ce1–Ce1 pairs at 3.60 Å, none of the Ce2–Ce2 pairs at 6.12 Å and none of the Ce1–Ce1 pairs at 6.18 Å", "energy_meV_per_magnetic_atom": -0.4}, {"order": "spins opposed in all of the Ce1–Ce1 pairs at 3.60 Å, all of the Ce2–Ce2 pairs at 6.12 Å and all of the Ce1–Ce1 pairs at 6.18 Å", "energy_meV_per_magnetic_atom": -0.4}, {"order": "parallel spins", "energy_meV_per_magnetic_atom": 0}]}, "structure": {"cell": {"a": 10.275, "b": 3.599, "c": 12.342}, "sites": [["Sr", "4c", 0.2473, 0.25, 0.1462], ["Ce", "4c", 0.4089, 0.25, 0.3891], ["Ce", "4c", 0.4299, 0.25, 0.8844], ["O", "4c", -0.0048, 0.25, 0.2867], ["O", "4c", 0.1398, 0.25, 0.5137], ["O", "4c", 0.2217, 0.25, 0.8088], ["O", "4c", 0.4324, 0.25, 0.5832]], "relaxed_in": "r²SCAN+U (U = 1 eV on Ce)", "starting_structure": "a calculated one from the Materials Project"}, "ground_state": {"method": "r²SCAN+U", "program": "dft", "energy_above_hull_meV_per_atom": 21}, "notes_on_the_results": {"notes": ["By their coarse meshes of k-points, the list's energies can be several meV off.", "The lowest orders that were compared lie within 1 meV per magnetic atom of each other, so in this method the crystal would order only below about 10 K, if at all, unless other pairs of spins couple more strongly.", "The magnetic order is undecided, since the lowest states are too close to rank with confidence. One of them has opposed spins and no net moment, and the values are for another.", "No state is clearly lower than this one, of those found from 53 collinear starts. The list's distances and energies, per Ce, are from rougher runs with fewer k-points, on the structure relaxed from parallel spins. With the full k-points, and relaxed only where that promised a gain, the best other state lies 0.4 meV per Ce lower. That is so slight that parallel spins are shown by convention. The gap depends on the order: in r²SCAN+U and on the same k-points, another state, with opposed spins and no net moment, has a gap that is 0.13 eV wider. The list leaves out further states, from −0.3 up."]}}